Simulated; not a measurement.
{"formula": "Al2VO(BO3)2", "space_group": "R32", "property": "altermagnetism and spin splitting", "method": {"name": "r²SCAN+U (U = 1 eV on V)", "program": "dft", "known_error": "Its classing of a given order agreed with a second analysis for all 137 antiferromagnets in our tests, so it is as sure as the calculated order and structure."}, "notes": ["These values belong to the calculated collinear order, which may well not be the real one, and another order would have others.", "The remaining notes are on the crystal's structure and ground state.", "In our tests on oxides, the gap in r²SCAN with a U missed measured ones by 0.5 eV on average, and was about as often too wide as too narrow.", "r²SCAN+U can choose the wrong magnetic order, or give one to a crystal that really has none."], "values": {"is_altermagnet": false, "largest_spin_moment_within_a_sphere_μB": 2.33}, "structure": {"cell": {"a": 4.676, "c": 22.91}, "sites": [["Al", "6c", 0, 0, 0.4269], ["V", "3a", 0, 0, 0], ["B", "6c", 0, 0, 0.2704], ["O", "3b", 0, 0, 0.5], ["O", "18f", 0.0063, 0.7102, 0.2713]], "relaxed_in": "r²SCAN+U (U = 1 eV on V)", "starting_structure": "a calculated one from the Open Quantum Materials Database"}, "ground_state": {"method": "r²SCAN+U", "program": "dft", "energy_above_hull_meV_per_atom": 89, "magnetic_order": "antiferromagnetic"}, "notes_on_the_results": {"notes": ["In the calculated order, spins are opposed in 2/3 of the V–V pairs at 4.68 Å. The real crystal's pattern can be another.", "It isn't an altermagnet, since a translation takes one spin's atoms to the other's, which makes the two spins' bands the same at every k-point. None of the orders that were searched is one."]}}